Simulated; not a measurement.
{"formula": "AgAlSeS", "space_group": "I2_12_12_1", "property": "spin–orbit splittings at the band edges", "method": {"name": "r²SCAN with spin–orbit coupling", "program": "dft", "known_error": "In our tests on 11 semiconductors with no atom heavier than tellurium, r²SCAN's split-off energies were typically 5% under the measured ones (in Carrier and Wei, arXiv:cond-mat/0403409), while its gaps are usually too narrow, and its spin splittings have had only one test against measurement (Sakano et al., arXiv:1205.3005)."}, "notes": ["The bands, and so the gap, were made self-consistent with spin–orbit coupling, with no atom moved.", "Coordinates of k are in the reciprocal axes of the conventional cell.", "The remaining notes are on the crystal's structure and ground state.", "r²SCAN puts Cu's and Ag's filled d levels too high, so such a compound's gap is typically 0.6 to 1.1 eV too narrow, and can close."], "structure": {"cell": {"a": 5.763, "b": 5.96, "c": 10.63}, "sites": [["Ag", "4c", 0, 0.25, 0.1068], ["Al", "4c", 0, 0.25, 0.6213], ["Se", "4a", 0.2801, 0, 0.25], ["S", "4b", 0.25, 0.5515, 0]], "relaxed_in": "r²SCAN", "starting_structure": "a calculated one from the Open Quantum Materials Database"}, "values": {"r²SCAN_gap_without_the_coupling_eV": 2.09, "r²SCAN_gap_with_the_coupling_eV": 2.06, "valence_top_at": "near k = (0, 0.64, 0)", "conduction_bottom_at": "Γ", "valence_spin_splitting_meV": 25, "conduction_spin_splitting_meV": 0, "conduction_spin_splitting_coefficient_α_eV_Å": "under 0.05"}, "ground_state": {"method": "r²SCAN", "program": "dft", "energy_above_hull_meV_per_atom": 4, "magnetic_order": "none"}, "notes_on_the_results": {"notes": ["Without the coupling, neither edge is a threefold level that lies clear of the other bands, so no split-off energy is given.", "Spins at the valence edge: the band's two branches lie 25 meV apart, with their spins along [0 1 0]. The edge is a valley away from the k-points at which time reversal makes them meet, so it has no linear coefficient. Of such points the band comes nearest to the edge at Γ, 86 meV lower, near which its branches part by 2αk, with α of 0.22 eV Å along [0 1 0], 0.16 along [1 0 0], and 0.05 at right angles to both.", "Spins at the conduction edge: the band's two branches lie within 1 meV of each other. Near Γ they have no splitting that is linear in k, or one with a coefficient under 0.05 eV Å."]}, "run_times": {"this_property": ["r²SCAN+SOC single point with band energies (8 atoms, 72 k-points, with a search for the band edges over many further k-points): 20 s on 16 vCPUs (AMD EPYC)."]}}